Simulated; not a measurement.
{"formula": "AgZn2InS4", "space_group": "I-42m", "property": "infrared spectrum", "method": {"name": "r²SCAN, from the harmonic vibrations at Γ and the Born charges", "program": "dft", "known_error": "In our tests of r²SCAN on 200 measured infrared and Raman lines of 41 crystals, half of the frequencies were within 1.6% and nine in ten within 7%, soft ones worst, but no intensity was compared with a measurement."}, "notes": ["By symmetry, the optical modes are 2A1 + 2B1, seen in Raman spectra alone; 4B2 + 6E, seen in both Raman and infrared spectra; and A2, seen in neither.", "Only a few kinds of bond are examined in naming a mode's motion, so it may also stretch others.", "The lines are at their harmonic, transverse frequencies. Stability away from Γ wasn't calculated. Intensities are areas, averaged over directions and for a mole of the formula as it's written. A relative one has the largest as 100, and is null where symmetry forbids the line. Brackets give the direction of the field that is absorbed. Only the main shares of the kinetic energy are given.", "The remaining notes are on the crystal's structure and ground state.", "r²SCAN puts Cu's and Ag's filled d levels too high, so such a compound's gap is typically 0.6 to 1.1 eV too narrow, and can close."], "structure": {"cell": {"a": 5.588, "c": 11.236}, "sites": [["Ag", "2a", 0, 0, 0], ["Zn", "4d", 0, 0.5, 0.25], ["In", "2b", 0, 0, 0.5], ["S", "8i", 0.2455, 0.2455, 0.3637]], "relaxed_in": "r²SCAN", "starting_structure": "a calculated one, made by putting other elements into a structure from the Materials Project or the Crystallography Open Database and relaxing it with the learned potential PET-OMat"}, "values": {"infrared_active_lines": 10, "strongest_line_cm-1": 246, "its_intensity_km_per_mol": 773, "total_intensity_km_per_mol": 2139, "highest_polar_longitudinal_frequency_cm-1": 356, "lines": [{"frequency_cm-1": 56, "symmetry": "E (⊥ c)", "relative_intensity": 0, "raman_active": true, "kinetic_energy": "Ag 57%, Zn 29%"}, {"frequency_cm-1": 67, "symmetry": "B2 (∥ c)", "relative_intensity": 0, "raman_active": true, "kinetic_energy": "Ag 62%, In 28%"}, {"frequency_cm-1": 91, "symmetry": "E (⊥ c)", "relative_intensity": 0, "raman_active": true, "kinetic_energy": "In 52%, Zn 32%"}, {"frequency_cm-1": 94, "symmetry": "B1", "relative_intensity": null, "raman_active": true, "kinetic_energy": "Zn 90%"}, {"frequency_cm-1": 158, "symmetry": "E (⊥ c)", "relative_intensity": 3, "raman_active": true, "kinetic_energy": "Zn 72%"}, {"frequency_cm-1": 175, "symmetry": "B2 (∥ c)", "relative_intensity": 2, "raman_active": true, "kinetic_energy": "Zn 42%, In 35%"}, {"frequency_cm-1": 242, "symmetry": "B2 (∥ c)", "relative_intensity": 66, "raman_active": true, "kinetic_energy": "S 68%, Zn 28%", "motion": "stretches Zn–S"}, {"frequency_cm-1": 246, "symmetry": "E (⊥ c)", "relative_intensity": 100, "raman_active": true, "kinetic_energy": "S 71%, Zn 18%"}, {"frequency_cm-1": 267, "symmetry": "A1", "relative_intensity": null, "raman_active": true, "kinetic_energy": "S 100%"}, {"frequency_cm-1": 278, "symmetry": "E (⊥ c)", "relative_intensity": 69, "raman_active": true, "kinetic_energy": "S 78%, Zn 20%", "motion": "stretches Zn–S"}, {"frequency_cm-1": 289, "symmetry": "A2", "relative_intensity": null, "raman_active": false, "kinetic_energy": "S 100%", "motion": "stretches Zn–S"}, {"frequency_cm-1": 300, "symmetry": "B1", "relative_intensity": null, "raman_active": true, "kinetic_energy": "S 90%", "motion": "stretches Zn–S"}, {"frequency_cm-1": 319, "symmetry": "E (⊥ c)", "relative_intensity": 12, "raman_active": true, "kinetic_energy": "S 88%", "motion": "stretches In–S"}, {"frequency_cm-1": 325, "symmetry": "A1", "relative_intensity": null, "raman_active": true, "kinetic_energy": "S 100%", "motion": "stretches In–S"}, {"frequency_cm-1": 334, "symmetry": "B2 (∥ c)", "relative_intensity": 25, "raman_active": true, "kinetic_energy": "S 86%", "motion": "stretches In–S"}]}, "ground_state": {"method": "r²SCAN", "program": "dft", "energy_above_hull_meV_per_atom": 18, "magnetic_order": "none"}, "notes_on_the_results": {"notes": ["The Born charges, as means over directions and each element's atoms, are 0.98 for Ag, 2.08 for Zn, 2.88 for In and −2.00 for S. A line's dipole needn't follow from the mean Born charges, since their principal values run from −2.33 to −1.52 for S."]}, "run_times": {"this_property": ["r²SCAN DFPT Γ-point phonons, permittivity and Born charges with their ground state (8 atoms, 5×5×5 k-mesh, 7×7×7 k-mesh for the density and further k-points of its own for the field's response): 28 s on 16 vCPUs (AMD EPYC)."]}}